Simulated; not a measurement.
{"film": "amorphous In–Ga oxide (In:Ga = 1:5)", "defect": "a proton", "series": "Protons in whole cells of amorphous In–Ga–Zn oxides, from film to film", "method": "Plane-wave PAW DFT in our DFT code, at the one k-point (¼, ¼, ¼) and at the film's own fixed lattice. r²SCAN found the structures, with the middle of a smooth cutoff at 330 eV in the searches and then at 540 eV. HSE06, DD-PBE0 and HISS are single points at those structures, at 510 eV. DD-PBE0 has 1/ε∞ = 0.298 of exact exchange, by the film's calculated ε∞, and HISS is a double range-separated hybrid. An even number of electrons was relaxed without spin, and then tested for a lower magnetic state in r²SCAN, but not in the hybrids. \"HSE06, relaxed\" has each structure converged again in HSE06. The search alone was at the k-point (½, ½, ½). A site is named by the metals about its O in the perfect film. The proton was relaxed from three starts on every O, and from more on the lower ones, with no anneal of the film. The hydride was relaxed in holes throughout the cell, and again about the lowest. A minimum or a hop wasn't kept if its atoms that move over 0.5 Å are 20 or more, and form a chain across the cell, and so join their own images. A glass can relax for good when it's disturbed. So at low or limiting minima the defect was undone and the film relaxed, and any gain of over 0.05 eV was added back there, and at each minimum that is nearer to that film than to the first. That test can miss a gain, so a low site may still owe some of its depth to one. It can also find a gain that a form hadn't taken, which puts that form too high. At −1, H was also searched throughout the cell as a hydroxyl beside two electrons that metals trap, mostly by drawing two metals together as the O between them made way. That search was at (¼, ¼, ¼), and passed over any form whose undoing left the glass itself lower. Each such form has its own correction for images. It had no hops, so how fast it arises is unknown. Hops between those minima were then tried in rounds, the likeliest to carry the flow first, by nudged elastic bands or from guessed saddles, and each saddle was converged and relaxed down both sides. It gets the lesser of their gains, and lies no lower than either. A converged elastic band also joins its own ends, at its top, and a low one that failed to was run longer, with twice the images. A band can step over a narrow saddle or a gain, or pass through a minimum or a hop that spans the cell, and so may join its ends too low. The search paired only minima whose O lie within 3.5 Å in the perfect film, and tried at most two hops between two O. But the film can shift two O together, so a last stage also allowed pairs whose O lie further apart, and any hop that was guessed to be low. It tried those that were likely to lower the way across, in up to six rounds. The long-range barrier is the top of the lowest way that was found from a site to its own periodic image, over the cell's lowest site, without the zero-point energy. The diffusivity D is that of one defect in equilibrium on the whole periodic network, as the mean of three axes. The search aims at the lowest way in any direction, so D is often that of one channel, which repeats from cell to cell. Rates are from harmonic transition-state theory with quantum modes and no thermal expansion, times Skodje and Truhlar's tunnelling factor for a parabolic barrier. A prefactor is one saddle's rate divided by exp(−barrier/kT), so it includes the zero-point energy, which the barrier leaves out. Every method's rate has r²SCAN's prefactor, in which any other mode within 15 cm⁻¹ of zero counts as 15. The modes are the whole cell's, at the search's settings. A site's share of the time includes its vibrations' free energy, and a rate from the lowest site counts only for that site's share. Only the sites and saddles that matter most were converged at 540 eV, and have their own hybrids and modes. The rest keep the search's energies, moved as those moved on average, though a hybrid can reorder them by a few tenths of an eV. A linear fit of ours, of the hybrids' energies to interatomic distances, then picked any further minima of charge +1 that a hybrid might put under the lowest, and up to three of those were converged too. One was passed over if it lay in another relaxed film, or if its own or a neighbour's undoing showed a gain in r²SCAN, or by that fit one of over half its depth in a hybrid. No value is the fit's. It also picked saddles to converge, where their assumed heights made a hybrid's way across seem too low or too high. A step's free energy is never taken as lower than that of either end. Where unconverged minima more than halved D in that way, the weightiest were converged too. A missed hop would make D too low, and a missed deeper site too high. A real film also has rarer and deeper sites than one cell, and other defects that trap, so fewer defects should move more slowly there. A formation energy has the Fermi level at the same method's conduction edge, with the atoms at rest, counts O from ½O₂ and H from ½H₂, and has Kumagai and Oba's correction for a charge's images, as the mean over the cell's converged structures at that charge. The level is the Fermi level at which the lowest forms that were found at the two charges tie, wherever they lie in the cell. It's counted from that edge, so one in the gap is negative. D at the edge is for the Fermi level at the conduction edge, if the proton freely becomes the cell's lowest hydride or, where that was searched, its lowest hydroxyl beside two trapped electrons, which are assumed not to move. It counts H's own three modes in each. A hydride can in fact hop, which may raise it by several decades where the (+1/−1) level is in the gap, while a lower form at −1 would lower it. In, Ga and Zn count as bonded to O within 2.65, 2.35 and 2.5 Å, and to H within 2.45, 2.2 and 2.25. A bond to O is broken or made if it passes that by 0.15 Å on both sides.", "film's_making": "The film is modelled by 8 cubic, periodic and stoichiometric cells of 180 atoms, with no surface and no hydrogen of their own. A learned potential cooled each from a melt, at 10 K/ps from 1,900 to 700 K, at no pressure. r²SCAN relaxed the cells to zero pressure, though a cube keeps a shear stress of about 1 GPa, and aged them: it put a vacancy (neutral, and +2) or a proton at each O, or a hydride beside each metal atom, relaxed, undid that and relaxed again, and kept any form that was over 0.04 eV lower with no O–O or metal–metal bond. A wider search can still find lower ones. A sputtered or ALD film isn't made so, and its structure may differ.", "known_errors": "In six cells of different compositions, r²SCAN's search went on with more starts at every O and about 70% more hops, but within its limits on which minima it pairs. That moved the barrier by at most 0.04 eV (3%), and D at 300 °C by at most 0.4 of a decade. An anneal by a learned potential, of 32 ps at up to 900 K, then led to a deeper site in two, by 0.12 and 0.18 eV (9 and 15% of the barrier, and about a decade in D), or in all six, by up to 0.5, if changes that span the cell count. In 14 cells the lowest site and the two weightiest saddles were converged again in a cell eight times as large, in r²SCAN at the lower cutoff and with no new search. The heights of 27 saddles moved by 0.12 eV (root mean square; 9% of the mean barrier), and by up to 0.3, while 1 didn't converge. None of those cells was of lowered density. Some of a site's depth in a hybrid may be a gain of the film's that r²SCAN lacks. The remaining tests were of single hops in such films. At the full cutoff and with opposite finite differences, 12 hops' r²SCAN prefactors moved by 0.08 of a decade (root mean square; 20%), but the harmonic approximation itself wasn't tested. At the same structures, 31 r²SCAN barriers differed in VASP by 0.05 eV (root mean square; 6%). Against the RPA at the same structures, 36 barriers of defects with H were on average 12% lower in r²SCAN, and 7 to 8% in HSE06 and DD-PBE0, while HISS's scattered by 12%. For 24 of bare vacancies, the root mean square difference was 5% in HSE06 and DD-PBE0, 10% in r²SCAN and 14% in HISS.", "lab_check": "For H⁺ in crystalline In₂O₃, HSE06's diffusivity at 450 °C was 6 times the measured one, within our bar of 30 times, but its activation energy was 44% (0.21 eV) too high, which misses our bar of 25%. In amorphous InGaZnO₄, HSE06's diffusivity (a geometric mean of eight cells) was off from four measured ones by a factor of 12 (from the logarithms' root mean square), within the bar of 30, being about 12 times too low at 100 °C and 19 times too high at 400. Its activation energy was 54% (0.44 eV) over the slope through those four, which misses the bar of 25%, and the other methods' were 46 to 68% over. The search was widened after the first comparison, in which HSE06 had a factor of 14 and 61%. The four are from one study, by way of a later paper's figure, of films rich in H whose ratio we took to be 1:1:1, and don't lie on one line: deuterium's slope up to 200 °C is 0.89 eV, and H's from 300 °C is 1.29. In crystalline ZnO, where we set no bar as measured slopes disagree, HSE06's diffusivity at 300 °C was about 85 times two measured ones, which traps may lower. Models of films' anneals and transistors' drift that were built on like calculations have missed their tests against measurements.", "cell": {"name": "cell 5", "atoms": "In12 Ga60 O108", "side_Å": 12.96, "film's_density_g/cm³": 5.5, "defects_per_cm³": "5e+20"}, "search": "480 relaxations and 365 tried hops (5 of them in the last stage) gave 295 minima and 286 saddles that were kept. Of those, 7 sites and 12 tops were converged at 540 eV and kept, which in r²SCAN at 300 °C have 92% of the defect's time and 83% of the resistance. The main ones are given.", "lowest_sites": [{"site": "O 79 (In3Ga)", "hydrogen": [{"nearest_O_Å": 0.969, "next_O_Å": 2.32, "between_those_O_Å": 3.17, "nearest_O's_metals": "In at 2.17 Å (5 O), In at 2.30 Å (5 O), In at 2.40 Å (6 O)", "Bader_charge_e": 0.59}], "film's_change": {"furthest_move": "Ga by 1.17 Å", "move_over_0.5_Å": "2 Ga and 2 O", "bonds_broken": "1 In–O and 2 Ga–O", "bonds_made": "3 Ga–O"}, "over_the_lowest_eV": {"r²SCAN": 0.0, "HSE06": 0.0, "DD-PBE0": 0.0, "HISS": 0.0, "HSE06, relaxed": 0.0}, "share_of_the_defect's_time_in_r²SCAN": {"100 °C": "39%", "400 °C": "9%"}}, {"site": "O 131 (In2Ga)", "hydrogen": [{"nearest_O_Å": 0.99, "next_O_Å": 1.78, "between_those_O_Å": 2.73, "nearest_O's_metals": "Ga at 1.99 Å (5 O), In at 2.22 Å (6 O), In at 2.32 Å (5 O)", "Bader_charge_e": 0.62}], "film's_change": {"furthest_move": "O by 0.59 Å", "move_over_0.5_Å": "1 O", "bonds_made": "1 Ga–O"}, "over_the_lowest_eV": {"r²SCAN": 0.11, "HSE06": 0.19, "DD-PBE0": 0.23, "HISS": 0.25, "HSE06, relaxed": 0.19}, "share_of_the_defect's_time_in_r²SCAN": {"100 °C": "15%", "400 °C": "11%"}}, {"site": "O 77 (InGa2)", "hydrogen": [{"nearest_O_Å": 0.973, "next_O_Å": 1.81, "between_those_O_Å": 2.74, "nearest_O's_metals": "Ga at 1.82 Å (4 O), Ga at 2.28 Å (5 O)", "Bader_charge_e": 0.61}], "film's_change": {"furthest_move": "In by 1.17 Å", "move_over_0.5_Å": "1 In, 1 Ga and 1 O", "bonds_broken": "2 In–O", "bonds_made": "1 In–O and 3 Ga–O"}, "over_the_lowest_eV": {"r²SCAN": 0.22, "HSE06": 0.33, "DD-PBE0": 0.38, "HISS": 0.44, "HSE06, relaxed": 0.33}, "share_of_the_defect's_time_in_r²SCAN": {"100 °C": "10%", "400 °C": "27%"}}], "lowest_way_across_in_r²SCAN": {"steps": 13, "sites": "O 105 (InGa2), O 156 (InGa2), O 172 (InGa2), O 152 (In2Ga2), O 176 (InGa2), O 121 (Ga3), O 106 (In2Ga), O 145 (InGa2), O 108 (Ga3), O 105 (InGa2)"}, "limiting_steps": [{"step": "the proton moves to another O", "top": "a saddle", "sites": ["Ga3", "InGa2"], "H_moves_Å": 2.37, "film's_change": {"furthest_move": "Ga by 0.85 Å", "move_over_0.5_Å": "1 Ga", "bonds_broken": "1 Ga–O", "bonds_made": "1 Ga–O"}, "hydrogen": [{"nearest_O_Å": 1.167, "next_O_Å": 1.28, "between_those_O_Å": 2.31, "nearest_O's_metals": "Ga at 1.88 Å (5 O), In at 2.06 Å (6 O)", "Bader_charge_e": 0.62}], "atoms_within_3.5_Å_of_the_moving_H_xyz": "H 0.00 0.00 0.00; O 0.47 0.71 0.80; O 0.32 -0.73 -1.00; Ga 1.99 0.12 -0.14; Ga 0.39 -2.48 -0.41; O -0.72 -2.32 1.06; Ga -2.17 0.50 1.85; O -1.94 0.39 -2.23; Ga -0.93 -1.15 -2.61; O -1.89 2.13 0.99; O 2.36 1.28 -1.47; O 2.62 -1.46 0.63; Ga -0.57 3.06 0.09; In 0.81 1.47 2.69; O -3.01 -0.72 0.76; O -0.16 2.76 -1.66; O -1.03 0.20 3.21", "imaginary_wavenumber_cm⁻¹": 954, "over_the_lowest_site_eV": {"r²SCAN": 1.3, "HSE06": 1.38, "DD-PBE0": 1.44, "HISS": 1.53, "HSE06, relaxed": 1.37}, "prefactor_from_r²SCAN's_lowest_site_THz": {"100 °C": 4900.0, "200 °C": 1700.0, "300 °C": 900.0, "400 °C": 590.0}, "share_of_the_network's_resistance_in_r²SCAN": {"100 °C": "66%", "400 °C": "38%"}, "sets_the_barrier_in": ["r²SCAN", "HSE06"]}, {"step": "the proton turns on its O", "top": "a saddle", "sites": ["InGa2"], "H_moves_Å": 2.37, "film's_change": {"furthest_move": "O by 0.86 Å", "move_over_0.5_Å": "2 O", "bonds_broken": "1 In–O and 1 Ga–O", "bonds_made": "1 In–O and 2 Ga–O"}, "hydrogen": [{"nearest_O_Å": 0.967, "next_O_Å": 2.29, "between_those_O_Å": 3.04, "nearest_O's_metals": "Ga at 1.89 Å (4 O), In at 2.10 Å (5 O)", "Bader_charge_e": 0.56}], "atoms_within_3.5_Å_of_the_moving_H_xyz": "H 0.00 0.00 0.00; O 0.45 -0.83 0.19; Ga -0.18 -1.10 1.94; O -2.19 0.60 -0.26; Ga -1.14 0.72 -1.87; In 2.09 -0.78 -1.13; O 0.61 0.22 -2.46; O 0.56 0.44 2.60; O -1.67 -1.12 -2.03; O -0.35 2.44 -1.52; O 2.70 1.28 -1.16; O -1.00 2.75 1.37; O -1.93 -1.07 2.50; O -1.03 -3.11 0.87; Ga -2.64 2.01 0.88; Ga -3.16 -0.98 -0.99; Ga 1.37 2.14 -2.35; Ga 0.28 3.47 -0.04", "imaginary_wavenumber_cm⁻¹": 251, "over_the_lowest_site_eV": {"r²SCAN": 1.21, "HSE06": 1.29, "DD-PBE0": 1.33, "HISS": 1.37, "HSE06, relaxed": 1.29}, "prefactor_from_r²SCAN's_lowest_site_THz": {"100 °C": 430.0, "200 °C": 400.0, "300 °C": 390.0, "400 °C": 390.0}, "share_of_the_network's_resistance_in_r²SCAN": {"100 °C": "13%", "400 °C": "5%"}}, {"step": "the proton turns on its O", "top": "a saddle", "sites": ["InGa2"], "H_moves_Å": 2.26, "film's_change": {"furthest_move": "O by 0.42 Å", "bonds_broken": "1 Ga–O"}, "hydrogen": [{"nearest_O_Å": 0.969, "next_O_Å": 2.06, "between_those_O_Å": 2.93, "nearest_O's_metals": "Ga at 1.86 Å (4 O), In at 2.13 Å (6 O)", "Bader_charge_e": 0.58}], "atoms_within_3.5_Å_of_the_moving_H_xyz": "H 0.00 0.00 0.00; O 0.62 -0.71 0.21; O -1.94 0.60 -0.31; Ga 0.08 -1.11 1.94; Ga -0.92 0.71 -1.95; In 2.18 -0.93 -1.22; O 0.81 0.24 -2.58; O -1.47 -1.10 -2.12; O 0.81 0.40 2.69; O -0.14 2.45 -1.59; O -0.76 2.73 1.33; O -1.68 -1.09 2.47; Ga -2.40 1.99 0.84; Ga -2.93 -0.98 -1.05; O 2.88 1.17 -1.20; O -0.79 -3.14 0.86; O 1.04 -2.71 -1.88; Ga 0.52 3.44 -0.10", "imaginary_wavenumber_cm⁻¹": 293, "over_the_lowest_site_eV": {"r²SCAN": 1.2, "HSE06": 1.27, "DD-PBE0": 1.3, "HISS": 1.3, "HSE06, relaxed": 1.27}, "prefactor_from_r²SCAN's_lowest_site_THz": {"100 °C": 230.0, "200 °C": 210.0, "300 °C": 200.0, "400 °C": 190.0}, "share_of_the_network's_resistance_in_r²SCAN": {"100 °C": "10%", "400 °C": "3%"}}, {"step": "the proton moves to another O", "top": "a saddle", "sites": ["Ga3", "In2Ga"], "H_moves_Å": 2.33, "film's_change": {"furthest_move": "O by 0.55 Å", "move_over_0.5_Å": "1 O", "bonds_made": "1 In–O and 1 Ga–O"}, "hydrogen": [{"nearest_O_Å": 1.166, "next_O_Å": 1.26, "between_those_O_Å": 2.4, "nearest_O's_metals": "Ga at 1.84 Å (4 O), Ga at 1.95 Å (5 O)", "Bader_charge_e": 0.61}], "atoms_within_3.5_Å_of_the_moving_H_xyz": "H 0.00 0.00 0.00; O -0.04 -0.30 1.13; O 0.37 0.25 -1.18; Ga 0.97 -1.52 -0.95; Ga -1.33 0.94 1.55; O -0.65 2.45 0.80; O -0.35 -2.64 -0.48; In 1.20 2.52 -0.19; O 2.49 -1.33 0.13; O -2.87 0.28 0.86; Ga -0.06 -1.69 2.50; Ga 2.57 -0.18 1.59; O 2.71 1.51 0.92; In -0.27 1.32 -2.96; Ga -3.24 0.37 -0.94; O -2.31 1.44 -2.11; O 1.52 -0.67 3.04", "imaginary_wavenumber_cm⁻¹": 654, "over_the_lowest_site_eV": {"r²SCAN": 1.46, "HSE06": 1.51, "DD-PBE0": 1.56, "HISS": 1.61, "HSE06, relaxed": 1.5}, "prefactor_from_r²SCAN's_lowest_site_THz": {"100 °C": 13000.0, "200 °C": 5400.0, "300 °C": 3100.0, "400 °C": 2100.0}, "share_of_the_network's_resistance_in_r²SCAN": {"100 °C": "2%", "400 °C": "9%"}, "sets_the_barrier_in": ["HISS"]}, {"step": "the proton moves to another O", "top": "a saddle", "sites": ["Ga3", "In2Ga"], "H_moves_Å": 1.23, "film's_change": {"furthest_move": "Ga by 0.36 Å", "bonds_broken": "1 Ga–O", "bonds_made": "1 Ga–O"}, "hydrogen": [{"nearest_O_Å": 1.206, "next_O_Å": 1.27, "between_those_O_Å": 2.45, "nearest_O's_metals": "Ga at 1.91 Å (4 O), Ga at 1.96 Å (4 O), Ga at 2.24 Å (5 O)", "Bader_charge_e": 0.61}], "atoms_within_3.5_Å_of_the_moving_H_xyz": "H 0.00 0.00 0.00; O -0.45 -0.92 0.64; O 0.42 1.15 -0.33; Ga -1.42 0.52 1.55; Ga 1.33 -0.50 1.93; O 0.23 0.99 2.26; O -2.17 1.25 -0.03; Ga -0.87 1.91 -1.46; O 2.52 -0.64 0.47; In 2.45 0.94 -0.96; Ga -1.24 -2.61 0.23; O 1.64 -0.32 -2.54; In 0.86 2.84 1.20; O -0.61 -3.07 -1.44; O -1.48 0.95 -2.97", "imaginary_wavenumber_cm⁻¹": 1040, "over_the_lowest_site_eV": {"r²SCAN": 1.21, "HSE06": 1.38, "DD-PBE0": 1.48, "HISS": 1.66, "HSE06, relaxed": 1.38}, "prefactor_from_r²SCAN's_lowest_site_THz": {"100 °C": 16000.0, "200 °C": 4800.0, "300 °C": 2300.0, "400 °C": 1400.0}, "share_of_the_network's_resistance_in_r²SCAN": {"100 °C": "1%", "400 °C": "3%"}, "sets_the_barrier_in": ["DD-PBE0", "HSE06, relaxed"]}], "long-range_barrier_eV": {"r²SCAN": 1.3, "HSE06": 1.38, "DD-PBE0": 1.48, "HISS": 1.61, "HSE06, relaxed": 1.38}, "its_range_across_methods": {"eV": 0.3, "percent_of_their_mean": 21}, "that_barrier_plus_the_lowest_site's_formation_energy_eV": {"r²SCAN": 0.65, "HSE06": 0.86, "DD-PBE0": 1.39, "HISS": 1.34, "HSE06, relaxed": 0.9}, "level_(+1/−1)_between_the_lowest_forms,_with_H⁻_alone_at_−1,_from_the_conduction_edge_eV": {"r²SCAN": 0.59, "HSE06": 0.45, "DD-PBE0": -0.03, "HISS": 0.09, "HSE06, relaxed": 0.4}, "that_level_with_the_lower_of_H⁻_and_a_hydroxyl_beside_two_trapped_electrons_eV": {"r²SCAN": 0.59, "HSE06": 0.41, "DD-PBE0": -0.05, "HISS": 0.09, "HSE06, relaxed": 0.37}, "methods_agree_on_that_one's_sign": false, "diffusivity": {"100 °C": {"log10_of_D_in_cm²/s": {"r²SCAN": -16.7, "HSE06": -17.5, "DD-PBE0": -18.4, "HISS": -20.0, "HSE06, relaxed": -17.4}, "range_in_decades": 3.3, "log10_of_D_at_the_edge": {"r²SCAN": -16.7, "HSE06": -17.5, "DD-PBE0": -20.7, "HISS": -20.1, "HSE06, relaxed": -17.4}, "proton's_over_deuteron's_in_r²SCAN": 3.7}, "200 °C": {"log10_of_D_in_cm²/s": {"r²SCAN": -13.7, "HSE06": -14.1, "DD-PBE0": -14.7, "HISS": -15.9, "HSE06, relaxed": -14.0}, "range_in_decades": 2.2, "log10_of_D_at_the_edge": {"r²SCAN": -13.7, "HSE06": -14.1, "DD-PBE0": -16.6, "HISS": -16.0, "HSE06, relaxed": -14.0}, "proton's_over_deuteron's_in_r²SCAN": 2.8}, "300 °C": {"log10_of_D_in_cm²/s": {"r²SCAN": -11.7, "HSE06": -11.9, "DD-PBE0": -12.3, "HISS": -13.2, "HSE06, relaxed": -11.8}, "range_in_decades": 1.5, "log10_of_D_at_the_edge": {"r²SCAN": -11.7, "HSE06": -11.9, "HSE06, relaxed": -11.8}, "proton's_over_deuteron's_in_r²SCAN": 2.3}, "400 °C": {"log10_of_D_in_cm²/s": {"r²SCAN": -10.3, "HSE06": -10.4, "DD-PBE0": -10.7, "HISS": -11.4, "HSE06, relaxed": -10.4}, "range_in_decades": 1.0, "log10_of_D_at_the_edge": {"r²SCAN": -10.3, "HSE06": -10.4, "DD-PBE0": -11.9, "HISS": -11.5, "HSE06, relaxed": -10.4}, "proton's_over_deuteron's_in_r²SCAN": 2.0}}, "Arrhenius_fit_of_D": {"activation_energy_eV": {"r²SCAN": 1.06, "HSE06": 1.18, "DD-PBE0": 1.28, "HISS": 1.44, "HSE06, relaxed": 1.17}, "log10_of_D0_in_cm²/s": {"r²SCAN": -2.4, "HSE06": -1.6, "DD-PBE0": -1.1, "HISS": -0.6, "HSE06, relaxed": -1.6}}, "notes": ["The defect was undone at 40 minima of charge +1, and the film gained under 0.05 eV at each."], "run_times": ["rough r²SCAN relaxations of a search, in our DFT code, 46 runs (180 atoms): 53 to 211 s each on 4 vCPUs (AMD EPYC, Intel Xeon).", "rough r²SCAN searches for saddles, from guesses or nudged elastic bands, with their descents, in our DFT code, 178 runs (181 atoms): 107 to 2,890 s each on 4 vCPUs (AMD EPYC, Intel Xeon).", "rough r²SCAN searches for saddles, from guesses or nudged elastic bands, with their descents, in our DFT code, 5 runs (181 atoms): 160 to 529 s each on 8 vCPUs (Intel Xeon).", "r²SCAN relaxation and single point, in our DFT code, 7 runs (181 atoms): 171 to 321 s each on 8 vCPUs (AMD EPYC, Intel Xeon).", "single points in HSE06, DD-PBE0, HISS, with the search for lower states, in our DFT code, 19 runs (181 atoms): 41 to 72 s each on one H100.", "HSE06 relaxation and single point, in our DFT code, 7 runs (181 atoms): 24 to 58 s each on one H100.", "the whole cell's rough r²SCAN force constants, by finite differences, in our DFT code, 19 runs (181 atoms): 146 to 257 s each on one H100.", "r²SCAN saddle search and single point, in our DFT code, 12 runs (181 atoms): 223 to 481 s each on 8 vCPUs (AMD EPYC, Intel Xeon).", "HSE06 saddle search and single point, in our DFT code, 12 runs (181 atoms): 29 to 40 s each on one H100.", "the molecule H₂ in each method, in our DFT code (2 atoms): 52 s on one H200."]}